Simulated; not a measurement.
{"formula": "La4As2PS", "space_group": "P2/m", "property": "orbital make-up of the electronic states", "method": {"name": "r²SCAN+rVV10, with Löwdin's projections of the states", "program": "our DFT code", "known_error": "In our tests on 61 crystals, our DFT code and VASP agreed within 0.05 eV on a centre and 1 point on a share nine times in ten, but another choice of orbitals often changes a share by 10 to 60% of itself, and typically moves a centre by 0.1 eV, or by 0.3 for an early metal's d and 0.7 for a metal's p."}, "notes": ["Our DFT code projects the states on free atoms' orbitals, made orthogonal by Löwdin's method, and our own script averages over energy, so counts and shares are approximate.", "A shell's centre is the mean energy of the middle 80% of its filled states, over all its element's atoms, and its marks are the means around their 10% and 90% points. Its count includes its share of the bonds, so a formally empty shell has one too.", "Energies are from the Fermi level, and states are counted down to −12 eV, or −17 for La 5d, As 4s, As 4p, P 3p and S 3p. A shell may have gaps between its marks, so its centre is a mean and needn't be a level. Weight in a distant band can pull a mark far out, and the centre too.", "Densities of states are of both spins, and are converged to about 5%, except beside narrow peaks and in dips. Those at the Fermi level are averaged over about 0.1 eV, so beside a steep edge they take in its tail.", "The rest of the states lies in shells that aren't named, such as most elements' outer s, or in no orbital, as between the atoms. Most metals' empty p shells aren't projected on, so their neighbours' counts and shares take in part of that weight.", "The d shell of La is wide enough to take in part of the neighbours' states, so its weight in the filled states and at the Fermi level can be too high.", "The f shell of La is empty in the free atom, so its count is mixed in from other states, and its weight in the filled states and at the Fermi level depends much on the projection."], "values": {"filled_shells": {"La 5d": {"electrons_per_atom": 1.9, "centre_eV": null, "lower_mark_eV": null, "upper_mark_eV": -1.0}, "La 4f": {"electrons_per_atom": 0.2, "centre_eV": -2.18, "lower_mark_eV": -5.2, "upper_mark_eV": -0.7}, "As 4s": {"electrons_per_atom": 1.5, "centre_eV": -10.32, "lower_mark_eV": -10.5, "upper_mark_eV": -10.0}, "As 4p": {"electrons_per_atom": 3.8, "centre_eV": -2.31, "lower_mark_eV": -3.2, "upper_mark_eV": -1.7}, "P 3p": {"electrons_per_atom": 3.8, "centre_eV": -2.44, "lower_mark_eV": -3.2, "upper_mark_eV": -1.6}, "S 3p": {"electrons_per_atom": 4.6, "centre_eV": -4.27, "lower_mark_eV": -4.6, "upper_mark_eV": -3.2}}, "states_at_the_fermi_level_per_eV_per_atom": 0.25, "mean_states_per_eV_per_atom_in_ranges_from_the_fermi_level": {"−1.5 to 0 eV": 0.14, "−0.3 to 0 eV": 0.22, "0 to 0.3 eV": 0.34, "0 to 1.5 eV": 0.58}, "shares_at_the_fermi_level_percent": {"La 5d": 74, "La 4f": 11, "As 4p": 6, "P 3p": 3, "S 3p": 2, "the rest": 4}, "states_at_the_fermi_level_per_eV_per_atom_of_its_element": {"La 5d": 0.37, "La 4f": 0.053, "As 4s": 0.001, "As 4p": 0.064, "P 3p": 0.064, "S 3p": 0.035}}, "structure": {"cell": {"a": 7.421, "b": 4.295, "c": 7.433, "beta": 109.5}, "sites": [["La", "2m", 0.2541, 0, 0.7534], ["La", "2n", 0.252, 0.5, 0.2478], ["As", "1a", 0, 0, 0], ["As", "1f", 0, 0.5, 0.5], ["P", "1e", 0.5, 0.5, 0], ["S", "1g", 0.5, 0, 0.5]], "relaxed_in": "r²SCAN+rVV10", "starting_structure": "a calculated one from the Alexandria database"}, "ground_state": {"method": "r²SCAN+rVV10", "program": "our DFT code", "energy_above_hull_meV_per_atom": 7, "magnetic_order": "none"}, "notes_on_the_results": {"notes": ["Part of La 5d lies far down, among the s bands, which pull its lower mark down to −8.5 eV, and can pull its centre too, which comes out at −3.03 eV, so neither is given as a value.", "Within 1.5 eV of the Fermi level the density of states, per eV and atom and averaged over about 0.1 eV, is highest (1.05) at the upper end of that range. Within 1.5 eV of the Fermi level it is lowest (0.013) at −0.95 eV."]}, "run_times": {"this_property": ["Our DFT code, r²SCAN+rVV10 single point with density of states (8 atoms, 200 k-points, 1,500-point k-mesh for the density of states): 35 s on 16 vCPUs (AMD EPYC)."]}}